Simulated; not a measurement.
{"material": "amorphous SiO₂/largely crystalline HfO₂ with an oxide layer of 50% Al and 50% Po", "family": "dipole layers between amorphous silica and largely crystalline hafnia", "design": {"dopant": "Al", "codopant": "Po", "share": 50}, "added_cations_1e14_per_cm2": {"Al": 3.63, "Po": 3.63}, "method": "Learned potentials made this structure. NEP89 quenched the two films, and PET-MAD relaxed them, and then, with every mass set to 25 u, melted the middle of the stack at 5000 K, held it at 3200 K for 4.5 ps, cooled it to 1400 K in 9 ps and then to 100 K, and relaxed it. r²SCAN at 500 eV (PAW, Γ point, dipole correction) then relaxed it for up to 12 steps, towards 0.12 eV/Å. Atoms tagged 0 stayed where the potentials put them, and those tagged 2 moved as one body. The undoped stacks' and crystalline oxides' values were calculated beforehand in the DFT code, with the same PAW files. A threshold shift is the vacuum step of a blank, which is the same stack with a layer of HfO₂, less this stack's.", "check_against_measurements": "This method missed its check: for six elements, differences between mean shifts were 0.32 V off, where 0.25 was allowed and predicting no change gives 0.44. That supports a large change's direction, and not its size. The other quantities are unchecked. Measured with Al alone, in other stacks: +40 mV for each 10¹⁴/cm² (Suarez-Segovia et al., IEEE Electron Device Letters), and +0.12 V for 0.56 nm of its oxide (Zheng et al., IEEE Transactions on Electron Devices, 2022). No measured shift was compared for Po.", "limits": "There is no silicon channel, gate metal or fixed charge, and the layer was put at the interface by hand. The potentials have no explicit long-range electrostatics. PET-MAD's energies favour large dipoles more than r²SCAN's do, so it probably exaggerates differences between layers. The slab's free faces can set its gap. The melt's height is fixed by an assumed volume for each oxide, which the added thickness mostly repeats.", "note": "This is one small glass. Its step scatters from glass to glass by 0.6 to 1.2 V, depending on the layer, so only the mean of many is a prediction. A state's shares are as the DFT code divides it among the atoms, and another division would give other shares.", "zero_of_the_shifts": "The blank only adds HfO₂ to HfO₂, which should shift nothing, yet its vacuum step lies 0.26 ± 0.05 V from that of the stack with no layer, for an unknown cause. So the zero of these shifts is unsure by about that much, and those from the blank were mostly more negative than the measured ones.", "threshold_shift_of_all_cells_V": {"mean": -0.625, "standard_error": 0.078, "cells": 123, "mean_from_the_stack_with_no_layer": -0.358}, "r2SCAN": {"vacuum_step_hafnia_less_silica_eV": 0.008, "slab_gap_eV": 3.342, "highest_filled_state_shares": {"O": 0.95, "Si": 0.0, "Hf": 0.05, "Al": 0.0, "Po": 0.0}, "lowest_empty_state_shares": {"O": 0.5, "Si": 0.01, "Hf": 0.04, "Al": 0.02, "Po": 0.44}, "threshold_shift_V": -0.804, "largest_force_left_eV_per_angstrom": 0.098, "dopants": {"Al": {"effective_coordination_number": 4.33, "oxygen_bond_angstrom": 1.792, "share_of_its_oxygens_on_Si": 0.06, "share_of_its_oxygens_on_Hf": 0.69}, "Po": {"effective_coordination_number": 3.27, "oxygen_bond_angstrom": 2.036, "share_of_its_oxygens_on_Si": 0.08, "share_of_its_oxygens_on_Hf": 0.62}}, "Si_O_Si_bridges": 47, "oxygens_on_one_Si": 2, "O_O_bonds": 0}, "structure_from_the_learned_potentials": {"cell_angstrom": [10.5, 10.5, 29.0], "elements": "O Si O O Si O O O Si O O O Si Si O O Si O O Si Si Si O O O O O O O Si Si O O Si O Si Si O Si O O O O O O O Si O O Si O Si O Si O Si O O O Si O O O Si O O Si Si O O O O O O Hf O O Hf O Hf O Hf O O Hf O O O O O O Hf O O Hf Hf O O Hf O Hf O O O O O O Hf Hf Hf O Hf O Hf Hf O Hf O O O O Hf O O O Hf Hf O O Hf O O O Hf O O Hf O O O Hf O O O O Al O O Al O O Al O O O Po Po O Po Al O Po O O O O", "tags": "1110100111100111100000000110110111001101000010001111101001101001000010112221222212112121221121211111221121111122211211221122122112221211122212211111111111111111111111", "positions_angstrom": [[2.181, 1.229, 12.322], [9.562, 9.6, 11.939], [5.981, 6.181, 9.106], [5.727, 4.44, 7.311], [4.946, 8.876, 11.226], [9.86, 3.636, 5.911], [4.069, 10.345, 7.649], [7.761, 7.662, 10.574], [0.702, 1.573, 11.784], [6.822, 3.854, 9.672], [5.74, 7.999, 12.321], [3.89, 1.062, 5.307], [5.192, 7.603, 6.095], [6.047, 1.113, 10.779], [0.165, 5.799, 12.219], [3.226, 5.757, 9.126], [1.624, 6.018, 9.282], [2.062, 2.992, 5.66], [9.553, 6.292, 6.069], [6.739, 4.906, 8.468], [4.602, 10.347, 6.104], [10.162, 10.208, 6.537], [0.714, 2.523, 7.847], [4.682, 3.587, 5.223], [3.867, 2.398, 7.566], [7.249, 9.39, 15.662], [0.523, 3.16, 12.152], [0.279, 1.008, 5.739], [8.927, 2.307, 9.132], [8.456, 8.615, 9.406], [3.622, 2.554, 5.946], [1.501, 7.153, 10.461], [4.816, 1.578, 11.751], [7.364, 7.749, 12.194], [6.201, 0.14, 6.272], [4.479, 6.776, 8.939], [1.068, 7.176, 12.052], [0.649, 1.406, 10.213], [4.22, 1.172, 8.591], [3.21, 0.945, 9.848], [7.399, 4.626, 5.335], [4.439, 8.884, 5.397], [8.222, 4.952, 7.782], [5.248, 6.187, 5.3], [5.679, 1.449, 9.226], [1.017, 6.368, 7.776], [5.783, 4.693, 5.718], [9.318, 7.638, 8.404], [0.2, 8.523, 12.244], [0.006, 4.492, 11.301], [3.671, 9.683, 11.813], [3.451, 0.747, 11.452], [10.081, 0.589, 12.449], [8.778, 4.847, 6.235], [6.076, 9.992, 10.814], [7.301, 9.563, 6.774], [8.658, 9.953, 5.996], [8.963, 4.107, 11.063], [2.132, 7.219, 13.24], [10.303, 7.266, 7.16], [7.417, 1.854, 11.201], [10.142, 0.188, 8.091], [4.367, 7.405, 7.465], [8.053, 3.035, 10.273], [7.586, 9.566, 8.377], [0.325, 8.695, 6.506], [10.347, 1.604, 8.858], [0.586, 2.57, 6.231], [0.847, 4.71, 9.921], [6.732, 8.081, 6.372], [9.292, 9.667, 10.342], [4.405, 7.976, 10.016], [8.777, 9.477, 21.763], [5.277, 6.755, 21.962], [1.778, 8.229, 23.348], [8.962, 5.461, 17.992], [3.519, 1.833, 23.772], [0.024, 0.392, 22.242], [5.27, 4.225, 21.765], [0.024, 5.641, 22.249], [1.468, 4.903, 17.773], [5.28, 8.228, 23.352], [4.909, 2.481, 18.864], [5.058, 6.166, 18.605], [7.025, 0.391, 22.249], [2.217, 7.456, 18.742], [7.023, 1.83, 23.777], [3.268, 0.041, 20.093], [0.027, 9.524, 23.715], [1.775, 6.754, 21.96], [7.535, 8.061, 18.928], [8.706, 4.167, 19.658], [1.774, 1.505, 21.956], [7.298, 0.349, 19.956], [8.771, 2.977, 23.353], [1.719, 9.191, 19.648], [7.105, 2.967, 20.163], [3.797, 8.36, 15.332], [6.96, 1.773, 18.546], [0.117, 5.482, 20.004], [1.772, 2.976, 23.349], [7.03, 9.524, 23.725], [5.683, 0.589, 17.468], [3.972, 5.446, 16.127], [3.527, 7.084, 23.772], [1.734, 6.838, 16.162], [0.487, 1.458, 16.319], [5.424, 4.335, 19.654], [0.128, 1.498, 18.539], [3.826, 7.256, 17.355], [0.024, 1.83, 23.773], [3.525, 5.641, 22.247], [8.776, 6.755, 21.961], [3.742, 0.859, 18.338], [1.699, 4.057, 19.635], [8.774, 1.508, 21.96], [0.25, 6.643, 18.125], [0.054, 0.167, 20.088], [3.529, 9.527, 23.723], [0.028, 7.082, 23.776], [10.445, 2.94, 19.93], [8.689, 9.386, 19.645], [5.282, 9.475, 21.767], [5.275, 1.504, 21.963], [5.798, 3.956, 14.013], [8.778, 8.228, 23.35], [7.024, 5.64, 22.25], [10.394, 8.179, 19.445], [1.514, 10.325, 17.962], [3.524, 0.391, 22.246], [7.015, 4.273, 23.726], [1.781, 9.476, 21.762], [9.036, 10.499, 17.864], [5.271, 2.979, 23.351], [7.126, 5.568, 20.139], [8.85, 2.689, 18.065], [5.26, 9.635, 16.069], [8.766, 4.227, 21.768], [7.029, 7.081, 23.777], [1.772, 4.226, 21.766], [6.954, 6.473, 17.956], [0.017, 4.273, 23.722], [3.52, 4.276, 23.723], [7.179, 2.496, 16.183], [5.484, 0.681, 14.599], [2.161, 7.996, 14.819], [6.799, 4.229, 18.036], [3.475, 4.859, 20.122], [2.249, 5.118, 16.174], [9.556, 7.758, 16.812], [9.545, 4.122, 15.708], [1.772, 0.155, 16.221], [5.799, 7.572, 16.62], [3.354, 0.825, 16.277], [1.853, 3.859, 15.028], [5.273, 2.468, 15.444], [5.884, 5.95, 14.585], [4.065, 9.227, 17.805], [9.182, 9.532, 15.985], [8.084, 4.01, 16.748], [1.214, 9.446, 15.134], [0.169, 2.83, 14.792], [7.282, 5.515, 15.958], [7.537, 6.476, 13.164], [8.231, 9.072, 12.714], [2.077, 2.279, 18.652]]}, "structure_after_r2SCAN": {"cell_angstrom": [10.5, 10.5, 29.0], "elements": "O Si O O Si O O O Si O O O Si Si O O Si O O Si Si Si O O O O O O O Si Si O O Si O Si Si O Si O O O O O O O Si O O Si O Si O Si O Si O O O Si O O O Si O O Si Si O O O O O O Hf O O Hf O Hf O Hf O O Hf O O O O O O Hf O O Hf Hf O O Hf O Hf O O O O O O Hf Hf Hf O Hf O Hf Hf O Hf O O O O Hf O O O Hf Hf O O Hf O O O Hf O O Hf O O O Hf O O O O Al O O Al O O Al O O O Po Po O Po Al O Po O O O O", "tags": "1110100111100111100000000110110111001101000010001111101001101001000010112221222212112121221121211111221121111122211211221122122112221211122212211111111111111111111111", "positions_angstrom": [[2.207, 1.219, 12.304], [9.638, 9.561, 11.927], [5.98, 6.18, 9.094], [5.727, 4.44, 7.311], [5.003, 8.853, 11.238], [9.86, 3.636, 5.911], [4.069, 10.345, 7.649], [7.773, 7.667, 10.505], [0.727, 1.557, 11.752], [6.836, 3.865, 9.679], [5.826, 7.958, 12.297], [3.89, 1.062, 5.307], [5.192, 7.603, 6.095], [6.07, 1.111, 10.778], [0.277, 5.79, 12.24], [3.23, 5.754, 9.123], [1.627, 6.023, 9.277], [2.062, 2.992, 5.66], [9.553, 6.292, 6.069], [6.739, 4.906, 8.468], [4.602, 10.347, 6.104], [10.162, 10.208, 6.537], [0.714, 2.523, 7.847], [4.682, 3.587, 5.223], [3.867, 2.398, 7.566], [7.884, 9.203, 15.61], [0.552, 3.144, 12.11], [0.279, 1.008, 5.739], [8.942, 2.321, 9.148], [8.485, 8.631, 9.39], [3.622, 2.554, 5.946], [1.495, 7.177, 10.426], [4.84, 1.573, 11.754], [7.45, 7.728, 12.13], [6.201, 0.14, 6.272], [4.479, 6.776, 8.939], [1.173, 7.17, 12.046], [0.678, 1.381, 10.186], [4.22, 1.172, 8.591], [3.229, 0.923, 9.854], [7.399, 4.626, 5.335], [4.439, 8.884, 5.397], [8.222, 4.952, 7.782], [5.248, 6.187, 5.3], [5.68, 1.452, 9.225], [1.017, 6.368, 7.776], [5.783, 4.693, 5.718], [9.318, 7.638, 8.404], [0.287, 8.503, 12.301], [0.039, 4.504, 11.313], [3.733, 9.67, 11.84], [3.488, 0.725, 11.457], [10.136, 0.557, 12.431], [8.778, 4.847, 6.235], [6.102, 9.99, 10.801], [7.301, 9.563, 6.774], [8.658, 9.953, 5.996], [8.99, 4.134, 11.064], [2.36, 7.179, 13.106], [10.303, 7.266, 7.16], [7.435, 1.86, 11.194], [10.142, 0.188, 8.091], [4.367, 7.405, 7.465], [8.071, 3.058, 10.293], [7.586, 9.566, 8.377], [0.325, 8.695, 6.506], [10.347, 1.604, 8.858], [0.586, 2.57, 6.231], [0.857, 4.717, 9.915], [6.732, 8.081, 6.372], [9.39, 9.621, 10.325], [4.428, 7.971, 10.026], [9.45, 9.299, 21.623], [5.95, 6.576, 21.822], [2.451, 8.05, 23.208], [9.586, 5.266, 17.854], [4.192, 1.654, 23.632], [0.697, 0.214, 22.102], [5.944, 4.046, 21.625], [0.697, 5.462, 22.108], [2.098, 4.714, 17.644], [5.952, 8.049, 23.212], [5.576, 2.266, 18.778], [5.724, 6.016, 18.462], [7.698, 0.212, 22.109], [2.861, 7.3, 18.584], [7.696, 1.652, 23.637], [3.938, -0.16, 19.935], [0.7, 9.345, 23.575], [2.448, 6.575, 21.82], [8.204, 7.897, 18.712], [9.402, 3.98, 19.543], [2.447, 1.326, 21.816], [7.958, 0.16, 19.802], [9.444, 2.798, 23.213], [2.364, 9.016, 19.539], [7.784, 2.797, 20.006], [4.35, 8.162, 15.187], [7.636, 1.584, 18.419], [0.78, 5.302, 19.855], [2.445, 2.798, 23.209], [7.704, 9.345, 23.585], [6.343, 0.495, 17.226], [4.566, 5.268, 16.042], [4.2, 6.906, 23.632], [2.29, 6.633, 16.012], [1.15, 1.307, 16.234], [6.088, 4.146, 19.507], [0.8, 1.324, 18.426], [4.465, 7.078, 17.254], [0.697, 1.651, 23.633], [4.198, 5.462, 22.107], [9.449, 6.576, 21.821], [4.402, 0.693, 18.206], [2.369, 3.88, 19.51], [9.447, 1.329, 21.819], [0.876, 6.462, 17.97], [0.719, -0.032, 19.951], [4.202, 9.348, 23.583], [0.702, 6.903, 23.636], [11.131, 2.749, 19.819], [9.345, 9.191, 19.519], [5.956, 9.296, 21.627], [5.948, 1.325, 21.823], [6.354, 3.747, 13.936], [9.451, 8.049, 23.209], [7.697, 5.461, 22.11], [11.036, 7.994, 19.273], [2.192, 10.14, 17.844], [4.197, 0.212, 22.106], [7.688, 4.094, 23.586], [2.454, 9.297, 21.622], [9.716, 10.318, 17.744], [5.944, 2.8, 23.211], [7.796, 5.374, 19.958], [9.515, 2.51, 17.952], [5.883, 9.453, 15.893], [9.439, 4.048, 21.628], [7.702, 6.902, 23.637], [2.445, 4.047, 21.626], [7.616, 6.283, 17.791], [0.69, 4.094, 23.582], [4.193, 4.097, 23.583], [7.98, 2.291, 15.923], [6.126, 0.487, 14.414], [2.683, 7.839, 14.714], [7.376, 3.999, 17.817], [4.145, 4.681, 19.957], [2.85, 4.937, 16.052], [10.184, 7.575, 16.642], [10.275, 3.995, 15.656], [2.416, -0.012, 16.117], [6.408, 7.332, 16.389], [4.001, 0.637, 16.134], [2.488, 3.683, 14.885], [6.032, 2.23, 15.352], [6.383, 5.728, 14.57], [4.803, 9.052, 17.653], [9.805, 9.36, 15.891], [8.744, 3.834, 16.604], [1.781, 9.304, 15.055], [0.814, 2.669, 14.74], [7.935, 5.334, 15.782], [7.767, 6.434, 13.0], [8.284, 9.06, 12.646], [2.754, 2.104, 18.52]]}, "run_times": ["melt and quench of 2 cells with the learned potential PET-MAD, 64 runs (166 atoms): 2,505 to 5,119 s each on 4 vCPUs (AMD EPYC, Intel Xeon).", "r²SCAN relaxation, 127 runs (166 atoms): 404 to 3,787 s each on 16 vCPUs (AMD EPYC, Intel Xeon).", "HSE06 single point, 4 runs (166 atoms): 652 to 1,815 s each on 16 vCPUs (AMD EPYC, Intel Xeon)."]}